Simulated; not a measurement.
{"formula": "AuSn4As2", "space_group": "P-1", "property": "Mössbauer parameters", "of": {"nucleus": "197Au"}, "method": {"name": "r²SCAN+rVV10", "program": "dft", "known_error": "Those of linear gold(I) were 11 to 38% too small, and those of square-planar gold(III) up to 1.9 mm/s off, most of all where the measured one is near zero."}, "notes": ["Spin–orbit coupling is left out, which can move the gradients at and beside Au and Sn. In our tests it moved some heavy elements' by next to nothing, and Bi's in Bi₂Se₃ by over half.", "Where the asymmetry is near 1, the signs and Vzz's axis say little.", "The line was fitted to shifts from −1.47 to +2.45 mm/s, so one outside that range may be further off."], "values": {"sites": {"Au": {"isomer_shift_mm_per_s": null, "quadrupole_splitting_mm_per_s": 0.66, "Vzz_1e21_V_per_m2": 5.62, "asymmetry": 0.83, "Vzz_axis": "at 53° to its shortest bond (to Sn)"}}}, "structure": {"cell": {"a": 4.255, "b": 6.599, "c": 6.951, "alpha": 102.98, "beta": 99.07, "gamma": 106.59}, "sites": [["Au", "1a", 0, 0, 0], ["Sn", "2i", 0.1568, 0.2034, 0.4165], ["Sn", "2i", 0.3805, 0.7058, 0.9971], ["As", "2i", 0.1916, 0.6072, 0.3331]], "relaxed_in": "r²SCAN+rVV10", "starting_structure": "a calculated one from the Alexandria database"}, "ground_state": {"method": "r²SCAN+rVV10", "program": "dft", "energy_above_hull_meV_per_atom": 102, "magnetic_order": "none"}, "notes_on_the_results": {"notes": ["The parameters are for atoms at rest. Velocities are for the γ ray of 77.3 keV. The splitting has the sign of eQVzz, for the ground level's tabulated quadrupole moment Q of +547 mb (Stone, IAEA, INDC(NDS)-0833, 2021).", "At Au the isomer shift comes out as +4.04 mm/s.", "By Löwdin's projections in the DFT code, Au's d orbitals hold 9.60 electrons, and dxy + dx²−y² − (dxz + dyz)/2 − dz² is −0.03, with z along the axis of Vzz. These counts move charge from anions to cations, so they compare only between sites with like neighbours, and to about 0.03 electron. A positive imbalance makes Vzz more positive, but uneven p orbitals, which aren't counted, often outweigh it.", "The isomer shift is against a source in Pt, from the density at the nucleus by a straight line that is fitted to the measured shifts of 12 sites. It misses those by nearly a fifth of their range, so the shift isn't given as a value."]}, "run_times": {"this_property": ["r²SCAN+rVV10 single point with electric field gradients (7 atoms, 2,470 k-points): 3.5 min on 16 vCPUs (Intel Xeon).", "r²SCAN+rVV10 single point with electric field gradients on a coarser k-mesh as a check (7 atoms, 1,200 k-points): 73 s on 16 vCPUs (Intel Xeon).", "r²SCAN+rVV10 single point (7 atoms, 576 k-points): 24 s on 16 vCPUs (AMD EPYC).", "Together these used 82 vCPU-minutes."]}}